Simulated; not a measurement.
{"formula": "Ca2ZnSi2O7", "space_group": "P-42_1m", "property": "infrared spectrum", "method": {"name": "r²SCAN, from the harmonic vibrations at Γ and the Born charges", "program": "dft", "known_error": "In our tests of r²SCAN on 200 measured infrared and Raman lines of 41 crystals, half of the frequencies were within 1.6% and nine in ten within 7%, soft ones worst, but no intensity was compared with a measurement."}, "notes": ["By symmetry, the optical modes are 10A1 + 7B1, seen in Raman spectra alone; 10B2 + 18E, seen in both Raman and infrared spectra; and 6A2, seen in neither.", "Only a few kinds of bond are examined in naming a mode's motion, so it may also stretch others.", "The lines are at their harmonic, transverse frequencies. Stability away from Γ wasn't calculated. Intensities are areas, averaged over directions and for a mole of the formula as it's written. A relative one has the largest as 100, and is null where symmetry forbids the line. Brackets give the direction of the field that is absorbed. Only the main shares of the kinetic energy are given.", "The remaining notes are on the crystal's structure and ground state.", "The gap in r²SCAN is typically 20 to 30% too narrow, by our tests."], "values": {"infrared_active_lines": 28, "strongest_line_cm-1": 915, "its_intensity_km_per_mol": 1418, "total_intensity_km_per_mol": 7120, "highest_polar_longitudinal_frequency_cm-1": 1091, "lines": [{"frequency_cm-1": 54, "symmetry": "A2", "relative_intensity": null, "raman_active": false, "kinetic_energy": "Ca 48%, O 48%"}, {"frequency_cm-1": 69, "symmetry": "E (⊥ c)", "relative_intensity": 0, "raman_active": true, "kinetic_energy": "O 51%, Ca 24%, Zn 17%"}, {"frequency_cm-1": 81, "symmetry": "B1", "relative_intensity": null, "raman_active": true, "kinetic_energy": "Ca 77%, Zn 16%"}, {"frequency_cm-1": 124, "symmetry": "E (⊥ c)", "relative_intensity": 38, "raman_active": true, "kinetic_energy": "Ca 45%, O 32%, Zn 16%"}, {"frequency_cm-1": 130, "symmetry": "A1", "relative_intensity": null, "raman_active": true, "kinetic_energy": "Ca 93%"}, {"frequency_cm-1": 132, "symmetry": "B1", "relative_intensity": null, "raman_active": true, "kinetic_energy": "Zn 55%, O 22%"}, {"frequency_cm-1": 140, "symmetry": "E (⊥ c)", "relative_intensity": 0, "raman_active": true, "kinetic_energy": "O 40%, Zn 28%, Ca 21%"}, {"frequency_cm-1": 159, "symmetry": "E (⊥ c)", "relative_intensity": 10, "raman_active": true, "kinetic_energy": "Ca 65%, Zn 17%"}, {"frequency_cm-1": 162, "symmetry": "E (⊥ c)", "relative_intensity": 0, "raman_active": true, "kinetic_energy": "O 57%, Ca 25%"}, {"frequency_cm-1": 162, "symmetry": "B1", "relative_intensity": null, "raman_active": true, "kinetic_energy": "O 66%"}, {"frequency_cm-1": 168, "symmetry": "B2 (∥ c)", "relative_intensity": 3, "raman_active": true, "kinetic_energy": "Zn 49%, Ca 29%, O 18%"}, {"frequency_cm-1": 195, "symmetry": "B2 (∥ c)", "relative_intensity": 10, "raman_active": true, "kinetic_energy": "Ca 38%, O 32%, Zn 19%"}, {"frequency_cm-1": 196, "symmetry": "A1", "relative_intensity": null, "raman_active": true, "kinetic_energy": "O 62%, Si 27%", "motion": "shifts Si₂O₇ groups"}, {"frequency_cm-1": 200, "symmetry": "E (⊥ c)", "relative_intensity": 1, "raman_active": true, "kinetic_energy": "O 60%, Zn 18%, Si 16%"}, {"frequency_cm-1": 212, "symmetry": "A2", "relative_intensity": null, "raman_active": false, "kinetic_energy": "Ca 47%, O 38%, Si 16%"}, {"frequency_cm-1": 219, "symmetry": "A1", "relative_intensity": null, "raman_active": true, "kinetic_energy": "O 43%, Ca 37%, Si 20%"}, {"frequency_cm-1": 248, "symmetry": "A2", "relative_intensity": null, "raman_active": false, "kinetic_energy": "O 95%", "motion": "bends Si₂O₇ groups"}, {"frequency_cm-1": 253, "symmetry": "B1", "relative_intensity": null, "raman_active": true, "kinetic_energy": "O 99%", "motion": "bends Si₂O₇ groups"}, {"frequency_cm-1": 258, "symmetry": "E (⊥ c)", "relative_intensity": 8, "raman_active": true, "kinetic_energy": "O 50%, Ca 40%"}, {"frequency_cm-1": 266, "symmetry": "A1", "relative_intensity": null, "raman_active": true, "kinetic_energy": "Ca 53%, O 44%"}, {"frequency_cm-1": 267, "symmetry": "E (⊥ c)", "relative_intensity": 22, "raman_active": true, "kinetic_energy": "Zn 35%, O 28%, Ca 27%"}, {"frequency_cm-1": 267, "symmetry": "B2 (∥ c)", "relative_intensity": 5, "raman_active": true, "kinetic_energy": "O 68%, Ca 25%", "motion": "bends Si₂O₇ groups"}, {"frequency_cm-1": 283, "symmetry": "B2 (∥ c)", "relative_intensity": 24, "raman_active": true, "kinetic_energy": "Ca 54%, O 38%"}, {"frequency_cm-1": 306, "symmetry": "A1", "relative_intensity": null, "raman_active": true, "kinetic_energy": "O 94%", "motion": "bends Si₂O₇ groups"}, {"frequency_cm-1": 311, "symmetry": "E (⊥ c)", "relative_intensity": 0, "raman_active": true, "kinetic_energy": "O 68%, Si 17%", "motion": "bends Si₂O₇ groups"}, {"frequency_cm-1": 336, "symmetry": "E (⊥ c)", "relative_intensity": 7, "raman_active": true, "kinetic_energy": "O 75%", "motion": "bends Si₂O₇ groups"}, {"frequency_cm-1": 370, "symmetry": "B2 (∥ c)", "relative_intensity": 6, "raman_active": true, "kinetic_energy": "O 61%, Ca 23%, Si 17%", "motion": "bends Si₂O₇ groups"}, {"frequency_cm-1": 427, "symmetry": "B1", "relative_intensity": null, "raman_active": true, "kinetic_energy": "O 80%, Si 18%", "motion": "bends Si₂O₇ groups"}, {"frequency_cm-1": 449, "symmetry": "A2", "relative_intensity": null, "raman_active": false, "kinetic_energy": "O 63%, Si 33%", "motion": "bends Si₂O₇ groups"}, {"frequency_cm-1": 452, "symmetry": "E (⊥ c)", "relative_intensity": 75, "raman_active": true, "kinetic_energy": "O 71%, Si 27%", "motion": "bends Si₂O₇ groups"}, {"frequency_cm-1": 466, "symmetry": "B1", "relative_intensity": null, "raman_active": true, "kinetic_energy": "O 66%, Si 21%", "motion": "bends Si₂O₇ groups"}, {"frequency_cm-1": 473, "symmetry": "B2 (∥ c)", "relative_intensity": 2, "raman_active": true, "kinetic_energy": "O 92%", "motion": "bends Si₂O₇ groups"}, {"frequency_cm-1": 474, "symmetry": "A1", "relative_intensity": null, "raman_active": true, "kinetic_energy": "O 94%", "motion": "bends Si₂O₇ groups"}, {"frequency_cm-1": 487, "symmetry": "E (⊥ c)", "relative_intensity": 0, "raman_active": true, "kinetic_energy": "O 78%", "motion": "bends Si₂O₇ groups"}, {"frequency_cm-1": 504, "symmetry": "A2", "relative_intensity": null, "raman_active": false, "kinetic_energy": "O 97%", "motion": "bends Si₂O₇ groups"}, {"frequency_cm-1": 532, "symmetry": "E (⊥ c)", "relative_intensity": 0, "raman_active": true, "kinetic_energy": "O 76%, Si 19%", "motion": "bends Si₂O₇ groups"}, {"frequency_cm-1": 592, "symmetry": "E (⊥ c)", "relative_intensity": 0, "raman_active": true, "kinetic_energy": "O 80%", "motion": "bends Si₂O₇ groups"}, {"frequency_cm-1": 609, "symmetry": "B2 (∥ c)", "relative_intensity": 23, "raman_active": true, "kinetic_energy": "O 79%, Si 17%", "motion": "bends Si₂O₇ groups"}, {"frequency_cm-1": 613, "symmetry": "A1", "relative_intensity": null, "raman_active": true, "kinetic_energy": "O 74%, Si 26%", "motion": "bends Si₂O₇ groups"}, {"frequency_cm-1": 658, "symmetry": "A1", "relative_intensity": null, "raman_active": true, "kinetic_energy": "Si 50%, O 49%", "motion": "stretches Si–O symmetrically"}, {"frequency_cm-1": 672, "symmetry": "B2 (∥ c)", "relative_intensity": 1, "raman_active": true, "kinetic_energy": "Si 52%, O 48%", "motion": "stretches Si–O symmetrically"}, {"frequency_cm-1": 842, "symmetry": "E (⊥ c)", "relative_intensity": 38, "raman_active": true, "kinetic_energy": "O 88%", "motion": "stretches Si–O symmetrically"}, {"frequency_cm-1": 908, "symmetry": "B2 (∥ c)", "relative_intensity": 8, "raman_active": true, "kinetic_energy": "O 77%, Si 23%", "motion": "stretches Si–O symmetrically"}, {"frequency_cm-1": 909, "symmetry": "A1", "relative_intensity": null, "raman_active": true, "kinetic_energy": "O 79%, Si 20%", "motion": "stretches Si–O symmetrically"}, {"frequency_cm-1": 915, "symmetry": "E (⊥ c)", "relative_intensity": 100, "raman_active": true, "kinetic_energy": "O 57%, Si 43%", "motion": "stretches Si–O antisymmetrically"}, {"frequency_cm-1": 916, "symmetry": "B1", "relative_intensity": null, "raman_active": true, "kinetic_energy": "O 61%, Si 39%", "motion": "stretches Si–O antisymmetrically"}, {"frequency_cm-1": 981, "symmetry": "E (⊥ c)", "relative_intensity": 28, "raman_active": true, "kinetic_energy": "O 68%, Si 32%", "motion": "stretches Si–O antisymmetrically"}, {"frequency_cm-1": 994, "symmetry": "A2", "relative_intensity": null, "raman_active": false, "kinetic_energy": "O 60%, Si 40%", "motion": "stretches Si–O antisymmetrically"}, {"frequency_cm-1": 1015, "symmetry": "A1", "relative_intensity": null, "raman_active": true, "kinetic_energy": "O 55%, Si 45%", "motion": "stretches Si–O antisymmetrically"}, {"frequency_cm-1": 1017, "symmetry": "B2 (∥ c)", "relative_intensity": 79, "raman_active": true, "kinetic_energy": "O 53%, Si 47%", "motion": "stretches Si–O antisymmetrically"}, {"frequency_cm-1": 1026, "symmetry": "E (⊥ c)", "relative_intensity": 12, "raman_active": true, "kinetic_energy": "O 72%, Si 28%", "motion": "stretches Si–O antisymmetrically"}]}, "structure": {"cell": {"a": 7.81, "c": 4.992}, "sites": [["Ca", "4e", 0.1681, 0.6681, 0.4967], ["Zn", "2a", 0, 0, 0], ["Si", "4e", 0.359, 0.859, 0.066], ["O", "2c", 0, 0.5, 0.8167], ["O", "4e", 0.3584, 0.8584, 0.746], ["O", "8f", 0.0823, 0.1852, 0.7796]], "relaxed_in": "r²SCAN", "starting_structure": "a measured one from the Crystallography Open Database"}, "ground_state": {"method": "r²SCAN", "program": "dft", "energy_above_hull_meV_per_atom": 8, "magnetic_order": "none"}, "notes_on_the_results": {"notes": ["The Born charges, as means over directions and each element's atoms, are 2.43 for Ca, 2.00 for Zn, 2.88 for Si and −1.80 for O. A line's dipole needn't follow from the mean Born charges, since their principal values run from −2.87 to −1.37 for O."]}, "run_times": {"this_property": ["r²SCAN DFPT Γ-point phonons, permittivity and Born charges with their ground state (24 atoms, 45 k-points, further k-points of its own for the field's response): 62 s on 16 vCPUs (Intel Xeon)."]}}